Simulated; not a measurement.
{"formula": "SrSn5Br12", "space_group": "C2/m", "property": "electric field gradients and quadrupole couplings", "method": {"name": "r²SCAN+rVV10", "program": "dft", "known_error": "In our tests on 74 crystals, 83 quadrupole couplings of various elements lay typically 10% from the measured ones, and within 25% four times in five, though small ones can be far off."}, "notes": ["The gradients are for atoms at rest. Vzz is the tensor's principal value of largest size. A coupling is the size of eQVzz/h, for the isotope's tabulated quadrupole moment Q (Stone, IAEA, INDC(NDS)-0833, 2021). A site's number counts its element's sites in the structure's order.", "Spin–orbit coupling is left out, which can move the gradients at and beside Sn. In our tests it moved some heavy elements' by next to nothing, and Bi's in Bi₂Se₃ by over half.", "The remaining notes are on the crystal's structure and ground state.", "The gap of a halide in r²SCAN+rVV10 is typically 25 to 35% too narrow, by our tests."], "values": {"sites": {"Sr": {"Vzz_1e21_V_per_m2": 1.88, "asymmetry": 0.01, "isotope": "87Sr", "quadrupole_coupling_size_MHz": 13.8, "highest_NQR_line_MHz": 2.31}, "Sn1": {"Vzz_1e21_V_per_m2": 2.43, "asymmetry": 0.05}, "Sn2": {"Vzz_1e21_V_per_m2": 2.11, "asymmetry": 0.01}, "Sn3": {"Vzz_1e21_V_per_m2": 2.43, "asymmetry": 0.02}, "Br1": {"Vzz_1e21_V_per_m2": -1.77, "asymmetry": 0.18, "Vzz_axis": "at 60° to its shortest bond (to Sn)", "isotope": "79Br", "quadrupole_coupling_size_MHz": 13.2, "highest_NQR_line_MHz": 6.63}, "Br2": {"Vzz_1e21_V_per_m2": -8.4, "asymmetry": 0.26, "Vzz_axis": "towards a neighbouring Sr", "isotope": "79Br", "quadrupole_coupling_size_MHz": 62.7, "highest_NQR_line_MHz": 31.7}, "Br3": {"Vzz_1e21_V_per_m2": -2.37, "asymmetry": 0.14, "Vzz_axis": "at 60° to its shortest bond (to Sn)", "isotope": "79Br", "quadrupole_coupling_size_MHz": 17.7, "highest_NQR_line_MHz": 8.86}, "Br4": {"Vzz_1e21_V_per_m2": -8.42, "asymmetry": 0.26, "Vzz_axis": "towards a neighbouring Sr", "isotope": "79Br", "quadrupole_coupling_size_MHz": 62.9, "highest_NQR_line_MHz": 31.8}}}, "structure": {"cell": {"a": 7.553, "b": 13.082, "c": 12.722, "beta": 101.41}, "sites": [["Sr", "2a", 0, 0, 0], ["Sn", "2d", 0, 0.5, 0.5], ["Sn", "4g", 0, 0.3334, 0], ["Sn", "4h", 0, 0.1668, 0.5], ["Br", "4i", 0.1233, 0, 0.3681], ["Br", "4i", 0.2947, 0, 0.8686], ["Br", "8j", 0.1228, 0.333, 0.3693], ["Br", "8j", 0.213, 0.1693, 0.1312]], "relaxed_in": "r²SCAN+rVV10", "starting_structure": "a calculated one from the Alexandria database"}, "ground_state": {"method": "r²SCAN+rVV10", "program": "dft", "energy_above_hull_meV_per_atom": 53, "magnetic_order": "none"}, "notes_on_the_results": {"notes": ["By Löwdin's projections, Br2's p orbital along the axis of Vzz holds 1.86 electrons, and the two across it 1.75 each on average; Br3's p orbital along the axis of Vzz holds 1.81 electrons, and the two across it 1.77 each on average; Br4's p orbital along the axis of Vzz holds 1.86 electrons, and the two across it 1.75 each on average. These counts move charge from anions to cations, so they compare only between sites with like neighbours, and to about 0.03 electron. In our tests an imbalance of under 0.2 electron followed the gradient poorly."]}, "run_times": {"this_property": ["r²SCAN+rVV10 single point with electric field gradients (18 atoms, 75 k-points): 12 s on 16 vCPUs (AMD EPYC).", "r²SCAN+rVV10 single point (18 atoms, 75 k-points): 21 s on 16 vCPUs (Intel Xeon).", "Together these used 8.8 vCPU-minutes."]}}